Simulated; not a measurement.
{"formula": "Ca2BiMnO6", "space_group": "C2/m", "property": "lattice thermal conductivity", "of": {"temperature_K": 300}, "method": {"name": "harmonic phonons by finite displacements in r²SCAN+U", "program": "Our DFT code for the forces and phonopy 4.13 for the interpolation, with our own scripts for the force constants and sums", "known_error": "In our tests of r²SCAN, 11 of 136 crystals with a measured structure had an imaginary mode, and in 7 crystals whose lowest mode was at 20i to 73i cm⁻¹, VASP's lay within 9 cm⁻¹ of it."}, "notes": ["Wavevectors q are in the reciprocal axes of the conventional cell.", "The vibrations are calculated without spin–orbit coupling, which can shift them with such heavy atoms.", "The remaining notes are on the crystal's structure and ground state.", "In our tests on oxides, the gap in r²SCAN with a U missed measured ones by 0.5 eV on average, and was about as often too wide as too narrow.", "r²SCAN+U can choose the wrong magnetic order, or give one to a crystal that really has none."], "caution": "Some of these results are doubtful; see the notes after them.", "values": {"conductivity_W_per_m_K": null}, "structure": {"cell": {"a": 9.705, "b": 5.527, "c": 5.527, "beta": 121.73}, "sites": [["Ca", "4i", 0.244, 0, 0.7151], ["Bi", "2a", 0, 0, 0], ["Mn", "2d", 0, 0.5, 0.5], ["O", "4i", 0.2418, 0, 0.1314], ["O", "8j", 0.0644, 0.2594, 0.3277]], "relaxed_in": "r²SCAN+U (U = 1.7 eV on Mn)", "starting_structure": "a calculated one from the Alexandria database"}, "ground_state": {"method": "r²SCAN+U", "program": "our DFT code", "energy_above_hull_meV_per_atom": 80, "magnetic_order": "antiferromagnetic"}, "notes_on_the_results": {"notes": ["No conductivity was calculated, since the Boltzmann equation needs every phonon to be real.", "There are imaginary modes at 3 of the 6 wavevectors that were calculated. The lowest calculated mode is 130i cm⁻¹ at the zone-boundary point q = (1, 0, 0). It has 61% of its kinetic energy on O and 39% on Ca. O moves furthest. So the crystal would distort at 0 K, unless zero-point motion prevents it. Heat can make such a structure stable, which harmonic phonons can't show.", "The remaining notes are on the crystal's structure and ground state.", "Another structure of this formula, one from OQMD in space group Cmc2_1, lies 36 meV per atom below the crystal."]}, "run_times": {"this_property": ["Our DFT code, r²SCAN+U single point, 85 runs (spin-polarised): from 21 s (20 atoms, 240 k-points) to 5.2 min (40 atoms, 120 k-points) on 16 vCPUs, summing to 2.7 h.", "Our DFT code, PBEsol+U single point, 4 runs (20 atoms, spin-polarised): from 7 s (24 k-points, light settings) to 21 s (36 k-points) on 4 vCPUs (Intel Xeon), summing to 53 s.", "Our DFT code, PBEsol+U single point, 2 runs (20 atoms, spin-polarised): 7 s (150 k-points) and 16 s (192 k-points) on 16 vCPUs.", "Our DFT code, PBEsol+U search for the lowest filling of the orbitals, 2 runs (20 atoms, 12 k-points, spin-polarised, light settings): 6 to 10 s each on 4 vCPUs (Intel Xeon).", "Our DFT code, PBEsol+U relaxation (20 atoms, 72 k-points, spin-polarised, 6 steps): 15 s on 16 vCPUs (Intel Xeon).", "Our DFT code, PBEsol+U single point with band energies, 2 runs (20 atoms, 150 k-points, spin-polarised): 13 s (bands at 21 k-points) and 52 s (bands at 175 k-points) on 16 vCPUs (Intel Xeon).", "Our DFT code, PBEsol+U DFPT permittivity and Born charges with their ground state (20 atoms, 90 k-points, further k-points of its own for the field's response, spin-polarised): 61 s on 16 vCPUs (Intel Xeon).", "phonopy, phonon spectrum and thermal properties from given force constants (10 atoms): 6 s on 4 vCPUs (AMD EPYC).", "phonopy, phonon density of states from given force constants (10 atoms): 4 s on 4 vCPUs (AMD EPYC).", "Together these used 43 vCPU-hours."]}}